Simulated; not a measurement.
{"property": "formation energy and charge levels of a defect in a 2D semiconductor or insulator", "host": "monolayer HfS₂ (1T)", "formula": "HfS2", "defect": "F on a site of S", "symbol": "F_S", "series": ["Atoms on a site of S, in monolayer HfS₂, with what is put in changing", "Monolayers with F on the site of an anion, with the host changing"], "method": "Plane-wave PAW DFT in our DFT code, on a free-standing monolayer that repeats only in its plane, with no symmetry and no vibrations. r²SCAN+rVV10 made 42 rough relaxations in a cell of 36 sites at one k-point, from different sites, remade bonds, random moves and net spins, and from the lowest neutral shapes among 120 relaxations in the learned potential PET-MAD and in another. r²SCAN+rVV10 relaxed the lowest few at each charge in the main cell of 108 sites at Γ, and HSE06, which has no dispersion here, relaxed the lowest few of those, and each charge's shape at the next. r²SCAN+rVV10 also tried HSE06's lowest. rev-vdW-DF2 relaxed only r²SCAN+rVV10's lowest, or failing that HSE06's. Each of these three functionals has its own lattice, which is held. Forces were brought under 0.025 eV/Å. The charges from −2 to +2 were tried. The screened hybrid is a single point on HSE06's structure. It is r²SCAN with a share of exact exchange that follows the sheet's calculated screening, from 10% at short range to 100% at long range. Spin–orbit coupling is only in the values that name it, which are single points with any moment along the normal. Each listed charge's lowest state in the main cell was tested by our DFT code's search for lower electronic states. A charged cell is corrected to a lone defect by our own form of the dielectric-slab correction (after Komsa and others, Phys. Rev. X 4, 031044), with r²SCAN+rVV10's static polarisabilities and the far atoms' potentials.", "lab_check_and_known_error": "This kind missed its lab check for levels, sites and ionisation energies, and passed it for the type of doping. The levels were measured by tunnelling in Mo and W dichalcogenides on substrates, while these sheets are free, and are themselves uncertain by 0.1 to 0.35 eV. With spin–orbit shifts added, HSE06's one-electron levels missed 21 measured depths by 0.30 eV on average (14% of the gap, against a mark of 10%), mostly by being shallower, and ordered 87% of clearly different pairs rightly. Its charge transition levels missed 12 by 0.29 eV (15%), the screened hybrid's by 0.27 (14%), and both ordered only 55% rightly. HSE06 had the measured type of doping in 24 of 26 cases, and the site, shape or spin in 10 of 14, some of them measured on thicker crystals, and two hosts' ionisation energies missed by 3% on average. Before doubtful measurements were set aside those were 25 of 29, 10 of 15 and, for three hosts, 6%. No formation energy was checked against a measurement. In r²SCAN+rVV10, and mostly in Mo and W dichalcogenides, a cell about twice as large moved formation energies and levels by 0.02 eV on average (under 1% of the mean energy or gap), though a shallow carrier's can move by 0.2. In that functional VASP repeated 49 formation energies to 0.02 eV on average (0.7% of their mean size), and 99 levels to under 0.01 eV (0.3% of the gap). In 59 cases from across this kind, a search with three times the starts found an HSE06 state that was over 0.1 eV lower (4% of a typical gap) at 10 of 195 charges, by up to 0.85 eV, though at none in a Mo or W dichalcogenide.", "definitions": "A defect counts as named while its guests stay near their sites and no other atom leaves its own by most of a bond. Other defects of the same atoms, such as swaps, weren't searched in full. Charge transition levels are thermodynamic, between the lowest shapes and spins found at each charge, and include the weakly screened energy of charging a sheet in vacuum. Of the band gaps, only the screened hybrid's and G₀W₀'s have that energy too, so a level just beyond another method's edge (a negative depth) can be inside a free sheet's gap. The screened hybrid's depths can be a few tenths of an eV too large, as its gap is mostly wider than G₀W₀'s and lacks spin–orbit coupling. A substrate or a dielectric would narrow the gap, and make donors and acceptors shallower. A carrier spreads over the cell if its mean weight on the outer half of the atoms is over 60% of that on all. A charge that is only such a carrier isn't counted, and a method that doesn't hold a charge has no value for its levels. A defect that is positive at mid-gap acts as a donor, and one that is negative as an acceptor, while a neutral one may still be a deep trap. There two charges are given where a level lies within 0.1 eV, and a neutral defect's spread carrier counts as given up. The screening length is 2π times the in-plane polarisability. One-electron levels are Kohn–Sham eigenvalues above that method's valence band, aligned by the far atoms with no charge correction. They're among the ten bands on either side of the last filled one, less those that spread over the cell. Without spin or spin–orbit coupling each holds two electrons. HSE06's solid reservoirs have r²SCAN+rVV10's cells, which are scaled to its own minimum unless they hold layers, chains or molecules. In a limit that is rich in one of the host's elements, the monolayer sets the other's, and no further compound is considered. A method in which the monolayer is unstable against its elements has no such limits. Heights count from the bent sheet, and nearest atoms are in Å from the defect's middle, with z along the normal. Moments are Hirshfeld's. A small v is a vacancy.", "notes": ["At the charge +2, r²SCAN+rVV10 didn't hold a further hole at the defect.", "At the charge -1, r²SCAN+rVV10 didn't hold a further electron at the defect.", "At the charge -2, r²SCAN+rVV10 didn't hold a further electron at the defect."], "host_values": {"lattice_constants_Å": {"HSE06": [3.649], "r²SCAN+rVV10": [3.633], "rev-vdW-DF2": [3.629]}, "bonds_in_HSE06_Å": {"Hf–S": [2.55]}, "band_gap_eV": {"HSE06": 2.18, "screened hybrid": 3.05, "r²SCAN+rVV10": 1.63, "rev-vdW-DF2": 1.22, "r²SCAN+rVV10 with spin–orbit coupling": 1.56, "G₀W₀ from r²SCAN, on HSE06's structure": 3.04}, "valence_band_from_the_vacuum_eV": {"HSE06": -7.06, "screened hybrid": -7.5, "r²SCAN+rVV10": -6.71, "rev-vdW-DF2": -6.52, "r²SCAN+rVV10 with spin–orbit coupling": -6.64}, "static_screening_length_in_r²SCAN+rVV10_Å": 101.8, "carriers_trapped_by_the_perfect_sheet": {"about": "In the same cells and methods, the sheet with no defect was searched for a pair of holes or of electrons that traps itself, from joined atoms and broken bonds, and in HSE06 for a single carrier, from a few distortions. A positive depth means that they are lower trapped than in the band, and a negative one that the state is metastable. No barrier to trapping was calculated, and none of this was checked against a measurement.", "states": [{"carriers": "two holes", "structure_in_HSE06": "Of the host's atoms, these have drawn together: S–S from 3.65 to 2.09 Å. Of the host's atoms, these have drawn apart: Hf–S from 2.55 to 3.66 Å (×2). The sheet bends by 0.2 Å across the cell.", "transition": "(+2/0)", "above_the_valence_band_eV": {"HSE06": -0.27, "screened hybrid": 0.06, "r²SCAN+rVV10": -0.7}}]}, "formation_energy_eV_per_formula_unit": {"HSE06": -5.32, "r²SCAN+rVV10": -5.21, "rev-vdW-DF2": -4.72}}, "formation_energy_when_neutral_eV": {"caution": "Some of these results are doubtful; see the notes after them.", "from F₂ gas and α-S": {"HSE06": -1.66, "r²SCAN+rVV10": -2.0, "rev-vdW-DF2": -2.1}, "on the two limits": "They are lower bounds, since a guest's own compounds with the host's elements may form first, which can raise them by several eV.", "Hf-rich, with F from F₂ gas": {"HSE06": -4.32, "r²SCAN+rVV10": -4.61, "rev-vdW-DF2": -4.46}, "S-rich, with F from F₂ gas": {"HSE06": -1.66, "r²SCAN+rVV10": -2.0, "rev-vdW-DF2": -2.1}, "notes_on_the_results": {"caution": ["A carrier spreads over the cell, so this value depends on the cell's size. In r²SCAN+rVV10 it moves by +0.09 eV from Γ to the zone's boundary."]}}, "charge_with_the_Fermi_level_at_mid_gap": {"HSE06": "+1", "screened hybrid": "+1", "r²SCAN+rVV10": "+1", "rev-vdW-DF2": "+1"}, "charges_stable_within_the_gap": {"HSE06": [1, 0], "screened hybrid": [1, 0]}, "charge_transition_levels": [{"transition": "(+1/0)", "caution": "Some of these results are doubtful; see the notes after them.", "from_the_vacuum_eV": {"HSE06": -5.12, "screened hybrid": -5.09, "r²SCAN+rVV10": -5.29, "rev-vdW-DF2": -5.5, "r²SCAN+rVV10 with spin–orbit coupling": -5.28}, "above_the_valence_band_eV": {"HSE06": 1.94, "screened hybrid": 2.41, "r²SCAN+rVV10": 1.42, "rev-vdW-DF2": 1.02, "r²SCAN+rVV10 with spin–orbit coupling": 1.36}, "below_the_conduction_band_eV": {"HSE06": 0.25, "screened hybrid": 0.65, "r²SCAN+rVV10": 0.2, "rev-vdW-DF2": 0.2, "r²SCAN+rVV10 with spin–orbit coupling": 0.2}, "notes_on_the_results": {"caution": ["A carrier spreads over the cell, so this is a shallow, band-like level whose depth is mostly set by the cell's size, above all in the screened hybrid. In r²SCAN+rVV10 it moves by +0.05 eV from Γ to the zone's boundary."]}}], "agreement_of_the_methods": "HSE06, r²SCAN+rVV10 and rev-vdW-DF2 agree on the sign of the formation energy from the elements, and span 0.44 eV, or 21% of the largest. HSE06, screened hybrid, r²SCAN+rVV10 and rev-vdW-DF2 agree on its charge at mid-gap. From the vacuum, the 4 functionals' (+1/0) levels span 0.41 eV, or 19% of HSE06's gap.", "states": [{"charge": 1, "method": "HSE06", "net_spin_μB": 0, "structure": "One F lies 0.70 Å inwards from a site of S, with 3 Hf at 2.34 Å. The sheet bends by 0.2 Å across the cell.", "Bader_charges_e": ["F -0.84"], "one_electron_levels_in_the_gap_eV": {"HSE06": [], "r²SCAN+rVV10 with spin–orbit coupling": []}, "charge_correction_eV": 0.47, "nearest_atoms": ["F 0.00 0.00 0.57", "Hf 0.00 -2.17 -0.28", "Hf -1.88 1.09 -0.29", "Hf 1.88 1.09 -0.29", "S -1.86 -1.07 -1.63", "S 1.86 -1.07 -1.63", "S 0.00 2.15 -1.63", "S 1.78 3.06 1.29", "S -1.78 3.06 1.29", "S 1.76 -3.07 1.29", "S 3.54 0.02 1.29", "S -1.76 -3.07 1.29", "S -3.54 0.02 1.29"]}, {"charge": 0, "method": "HSE06", "net_spin_μB": 1, "structure": "One F lies 0.69 Å inwards from a site of S, with 3 Hf at 2.33 (×2) and 2.35 Å. The sheet bends by 0.2 Å across the cell.", "Bader_charges_e": ["F -0.84"], "electrons_spread_over_the_cell": 1, "one_electron_levels_in_the_gap_eV": {"HSE06": [], "r²SCAN+rVV10 with spin–orbit coupling": []}, "nearest_atoms": ["F 0.00 0.00 0.58", "Hf -1.88 1.08 -0.28", "Hf 1.89 1.08 -0.28", "Hf 0.00 -2.18 -0.28", "S 0.00 2.14 -1.63", "S -1.85 -1.08 -1.63", "S 1.86 -1.08 -1.63", "S 1.76 -3.08 1.29", "S 3.54 0.01 1.29", "S -1.75 -3.08 1.29", "S -3.54 0.01 1.29", "S -1.78 3.05 1.29", "S 1.79 3.05 1.29"]}], "run_times": ["r²SCAN+rVV10 single point in our DFT code (36 atoms): 14 s on 4 vCPUs (AMD EPYC).", "r²SCAN+rVV10 rough relaxations of the search, up to eight in turn, in our DFT code, 12 runs (36 atoms): 38 to 1,192 s each on 4 vCPUs (AMD EPYC, Intel Xeon).", "relaxations with a learned potential, and not DFT (36 atoms): 4 s on one shared H100.", "relaxations with the learned potential PET-MAD, and not DFT (36 atoms): 53 s on 16 vCPUs (Intel Xeon).", "r²SCAN+rVV10 single point in our DFT code, 4 runs (108 atoms): 45 to 186 s each on 16 vCPUs (AMD EPYC).", "r²SCAN+rVV10 relaxation in our DFT code, 5 runs (108 atoms): 159 to 408 s each on 16 vCPUs (AMD EPYC, Intel Xeon).", "HSE06 single point in our DFT code (108 atoms): 14 s on one H200.", "HSE06 relaxation in our DFT code, 2 runs (108 atoms): 15 to 39 s each on one H200.", "HSE06 search for a lower electronic state in our DFT code, 2 runs (108 atoms): 54 to 56 s each on one H200.", "r²SCAN+rVV10 search for a lower electronic state in our DFT code, 2 runs (108 atoms): 308 to 515 s each on 16 vCPUs (AMD EPYC, Intel Xeon).", "screened hybrid single point in our DFT code (108 atoms): 819 s on 16 vCPUs (AMD EPYC).", "screened hybrid single point with a search for a lower electronic state in our DFT code, 2 runs (108 atoms): 61 to 213 s each on one H200.", "rev-vdW-DF2 single point in our DFT code (108 atoms): 36 s on 16 vCPUs (AMD EPYC).", "rev-vdW-DF2 relaxation with a search for a lower electronic state in our DFT code, 2 runs (108 atoms): 127 to 363 s each on 16 vCPUs (AMD EPYC).", "r²SCAN+rVV10 spin–orbit single point in our DFT code (108 atoms): 107 s on 32 vCPUs (AMD EPYC).", "r²SCAN+rVV10 spin–orbit single point with a search for a lower electronic state in our DFT code, 2 runs (108 atoms): 23 to 46 s each on one H200."]}